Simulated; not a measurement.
{"formula": "V3Ru", "space_group": "Fm-3m", "property": "plasma frequency and Fermi velocity", "method": {"name": "r²SCAN", "program": "The DFT code and BoltzTraP2 26.3.1", "known_error": "In our tests on 28 metals, its plasma frequencies missed the measured ones by 13% in the median and were mostly too high, most of all in the magnets Fe and FeSn, at 1.7 and 2.6 times the measured."}, "notes": ["BoltzTraP2 interpolated the bands from 145 irreducible k-points. The sums over the Fermi surface are at 300 K, without spin–orbit coupling. The plasma frequency is Drude's, unscreened. All electrons are taken to have one mean free path λ, which isn't calculated. Correlations that make electrons heavier are left out."], "caution": "The crystal's structure or ground state is in some doubt; see the notes after the results.", "values": {"plasma_frequency_eV": 5.71, "rms_fermi_velocity_1e5_m_per_s": 5.76, "resistivity_times_mean_free_path_1e-16_ohm_m2": 9.42}, "structure": {"cell": {"a": 5.945}, "sites": [["V", "4a", 0, 0, 0], ["V", "8c", 0.25, 0.25, 0.25], ["Ru", "4b", 0.5, 0.5, 0.5]], "relaxed_in": "r²SCAN", "starting_structure": "a calculated one from the Materials Project"}, "ground_state": {"method": "r²SCAN", "program": "dft", "energy_above_hull_meV_per_atom": 18, "magnetic_order": "none"}, "notes_on_the_results": {"notes": ["On their own k-mesh, these sums have 0.49 states per eV and atom at the Fermi level.", "The remaining notes are on the crystal's structure and ground state.", "The crystal lies 18 meV per atom above another structure of this formula, one built by analogy with a form of Re₃Ru, in space group Immm."]}, "run_times": {"this_property": ["r²SCAN single point with band energies, 3 runs (4 atoms, 1,024 k-points): from 7 s (bands at 320 k-points) to 11 s (bands at 145 k-points) on 4 vCPUs (Intel Xeon), summing to 26 s.", "BoltzTraP2, band interpolation and Boltzmann transport, 2 runs (4 atoms, 6 bands): 14 s (56 irreducible k-points) and 16 s (145 irreducible k-points) on 4 vCPUs (AMD EPYC).", "Together these used 3.7 vCPU-minutes."]}}